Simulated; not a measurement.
{"material": "amorphous SiO₂/largely crystalline HfO₂ with an oxide layer of 75% Ge and 25% Y", "family": "dipole layers between amorphous silica and largely crystalline hafnia", "design": {"dopant": "Ge", "codopant": "Y", "share": 25}, "added_cations_1e14_per_cm2": {"Ge": 5.44, "Y": 1.81}, "method": "Learned potentials made this structure. NEP89 quenched the two films, and PET-MAD relaxed them, and then, with every mass set to 25 u, melted the middle of the stack at 5000 K, held it at 3200 K for 4.5 ps, cooled it to 1400 K in 9 ps and then to 100 K, and relaxed it. r²SCAN at 500 eV (PAW, Γ point, dipole correction) then relaxed it for up to 12 steps, towards 0.12 eV/Å. Atoms tagged 0 stayed where the potentials put them, and those tagged 2 moved as one body. The undoped stacks' and crystalline oxides' values were calculated beforehand in the DFT code, with the same PAW files. A threshold shift is the vacuum step of a blank, which is the same stack with a layer of HfO₂, less this stack's.", "check_against_measurements": "This method missed its check: for six elements, differences between mean shifts were 0.32 V off, where 0.25 was allowed and predicting no change gives 0.44. That supports a large change's direction, and not its size. The other quantities are unchecked. No measured shift was compared for Ge. Measured with Y alone, in other stacks: −0.14 V for 0.1 nm of its oxide, and −0.22 V for 0.7 nm (Zheng et al., IEEE Transactions on Electron Devices, 2022).", "limits": "There is no silicon channel, gate metal or fixed charge, and the layer was put at the interface by hand. The potentials have no explicit long-range electrostatics. PET-MAD's energies favour large dipoles more than r²SCAN's do, so it probably exaggerates differences between layers. The slab's free faces can set its gap. The melt's height is fixed by an assumed volume for each oxide, which the added thickness mostly repeats.", "note": "This is one small glass. Its step scatters from glass to glass by 0.6 to 1.2 V, depending on the layer, so only the mean of many is a prediction. A state's shares are as the DFT code divides it among the atoms, and another division would give other shares.", "zero_of_the_shifts": "The blank only adds HfO₂ to HfO₂, which should shift nothing, yet its vacuum step lies 0.26 ± 0.05 V from that of the stack with no layer, for an unknown cause. So the zero of these shifts is unsure by about that much, and those from the blank were mostly more negative than the measured ones. This layer's mean shift is negative from the blank and positive from the stack with no layer, so the calculation doesn't show which way it moves a threshold.", "threshold_shift_of_all_cells_V": {"mean": -0.084, "standard_error": 0.071, "cells": 126, "mean_from_the_stack_with_no_layer": 0.177}, "r2SCAN": {"vacuum_step_hafnia_less_silica_eV": -1.139, "slab_gap_eV": 4.144, "highest_filled_state_shares": {"O": 0.92, "Si": 0.0, "Hf": 0.04, "Ge": 0.0, "Y": 0.03}, "lowest_empty_state_shares": {"O": 0.55, "Si": 0.03, "Hf": 0.27, "Ge": 0.13, "Y": 0.02}, "threshold_shift_V": -0.42, "largest_force_left_eV_per_angstrom": 0.116, "dopants": {"Ge": {"effective_coordination_number": 4.24, "oxygen_bond_angstrom": 1.777, "share_of_its_oxygens_on_Si": 0.36, "share_of_its_oxygens_on_Hf": 0.41}, "Y": {"effective_coordination_number": 5.47, "oxygen_bond_angstrom": 2.278, "share_of_its_oxygens_on_Si": 0.0, "share_of_its_oxygens_on_Hf": 0.8}}, "Si_O_Si_bridges": 41, "oxygens_on_one_Si": 14, "O_O_bonds": 0}, "structure_from_the_learned_potentials": {"cell_angstrom": [10.5, 10.5, 29.0], "elements": "O O Si O O O O Si Si O O Si O O O Si O O Si Si Si O O Si O O O Si O O Si Si O O O O O Si Si O O O Si Si O O Si O O Si O O O O O O O O O Si O Si Si O O O O Si Si O O Si O Hf O Hf O Hf Hf O O Hf Hf O O O O Hf O O O O O O O Hf O Hf O Hf O Hf O O Hf O O Hf O O O Hf O Hf O O O O O Hf O O O Hf O O O O Hf Hf O Hf Hf Hf O O O Hf O O O O O Hf Ge O Ge Y O Ge O O O O O O Ge Y O O O Ge O O Ge O O", "tags": "01110100010100111001001000001100110001001010111011101010000110101111011111221112112122221122211211111212211122222222111112111212122112122221122211111111111111111111111", "positions_angstrom": [[2.293, 9.936, 7.087], [7.766, 0.967, 9.905], [1.855, 5.78, 14.307], [2.79, 6.049, 10.306], [10.026, 10.475, 7.292], [1.91, 5.775, 12.644], [7.614, 9.796, 5.984], [3.198, 8.731, 6.493], [0.568, 2.601, 8.56], [6.006, 2.646, 11.523], [9.346, 1.275, 5.196], [5.288, 1.199, 11.974], [1.461, 1.271, 8.568], [9.196, 4.045, 5.327], [8.869, 2.302, 11.776], [6.976, 5.417, 9.486], [6.17, 0.375, 13.06], [6.15, 9.936, 8.139], [1.002, 10.329, 7.987], [4.934, 2.696, 16.301], [3.392, 6.002, 7.369], [3.493, 7.612, 7.646], [0.122, 6.447, 9.741], [0.441, 7.893, 5.693], [5.853, 1.203, 6.178], [0.282, 7.858, 7.334], [1.754, 5.787, 7.436], [6.083, 5.442, 6.635], [7.72, 3.917, 9.646], [5.282, 0.333, 10.571], [0.398, 6.431, 8.145], [9.341, 2.633, 6.116], [5.776, 5.235, 10.575], [3.666, 3.61, 10.711], [2.081, 8.043, 5.421], [0.166, 2.857, 7.018], [4.703, 9.292, 6.011], [2.868, 4.544, 9.627], [6.062, 10.117, 6.523], [10.09, 9.16, 5.112], [4.558, 4.415, 12.858], [6.029, 2.026, 8.638], [4.206, 7.635, 14.112], [9.2, 10.286, 5.887], [0.92, 9.423, 9.33], [1.5, 3.81, 9.19], [0.535, 9.222, 10.878], [9.614, 5.577, 7.549], [0.41, 0.111, 11.68], [5.15, 4.031, 11.429], [9.799, 2.453, 9.468], [6.267, 6.156, 8.078], [2.632, 9.779, 16.454], [4.55, 5.86, 6.168], [3.836, 1.586, 12.587], [10.116, 6.56, 5.181], [7.469, 5.895, 5.862], [5.995, 3.833, 6.639], [8.076, 2.392, 7.096], [6.293, 0.582, 9.327], [7.938, 1.726, 15.268], [9.087, 5.544, 5.972], [8.382, 2.47, 10.21], [3.85, 4.76, 8.339], [1.675, 8.224, 11.503], [3.944, 7.411, 12.491], [8.011, 6.533, 10.019], [2.609, 6.914, 11.688], [6.465, 2.39, 7.121], [5.666, 4.12, 15.946], [9.596, 8.458, 10.982], [9.389, 6.865, 10.796], [6.393, 7.137, 20.07], [1.081, 0.747, 19.834], [4.647, 0.511, 21.879], [8.139, 1.773, 23.458], [0.996, 10.004, 18.303], [1.183, 6.13, 19.623], [2.853, 3.306, 12.892], [6.385, 2.924, 23.887], [0.016, 1.541, 14.058], [6.37, 8.42, 18.544], [9.885, 4.358, 22.356], [9.842, 1.935, 20.013], [4.646, 5.76, 21.874], [9.892, 0.482, 23.832], [1.136, 0.516, 21.874], [4.641, 7.02, 23.455], [1.135, 2.067, 18.241], [4.693, 9.604, 18.353], [9.894, 8.173, 23.885], [8.142, 8.489, 22.072], [4.644, 8.487, 22.066], [6.434, 9.846, 20.239], [5.48, 6.883, 14.751], [4.64, 1.773, 23.458], [1.063, 4.613, 18.29], [4.671, 5.944, 19.728], [7.885, 7.045, 17.867], [8.205, 0.616, 19.772], [6.446, 4.59, 20.259], [1.136, 1.773, 23.457], [9.833, 7.073, 19.754], [1.136, 3.24, 22.065], [1.138, 7.024, 23.452], [2.851, 9.908, 20.155], [10.23, 2.972, 16.373], [9.843, 3.24, 18.428], [6.396, 0.482, 23.83], [4.639, 3.234, 22.063], [2.888, 5.731, 23.817], [9.892, 9.61, 22.358], [8.135, 5.766, 21.875], [2.887, 4.354, 22.353], [8.136, 3.239, 22.067], [1.13, 5.764, 21.872], [3.157, 1.886, 19.721], [2.847, 4.708, 20.21], [4.899, 1.544, 15.164], [6.416, 5.946, 16.158], [4.728, 4.238, 18.566], [2.889, 8.171, 23.883], [6.432, 1.905, 19.956], [4.697, 0.56, 19.778], [8.483, 1.614, 17.947], [6.39, 5.731, 23.831], [9.751, 4.574, 20.11], [6.389, 8.172, 23.888], [2.684, 8.842, 18.166], [6.395, 9.606, 22.361], [8.147, 0.515, 21.876], [2.739, 3.43, 18.51], [8.157, 5.901, 19.696], [6.388, 4.358, 22.358], [8.101, 6.138, 15.088], [9.887, 2.924, 23.885], [2.889, 0.481, 23.825], [8.141, 7.02, 23.459], [2.888, 2.922, 23.883], [7.905, 9.76, 18.174], [9.845, 9.894, 20.208], [1.141, 8.49, 22.061], [9.886, 5.732, 23.827], [2.892, 9.606, 22.358], [9.341, 5.699, 13.973], [5.738, 2.09, 17.617], [8.139, 0.456, 16.548], [9.811, 8.469, 18.0], [9.712, 10.173, 16.296], [6.326, 3.331, 18.858], [4.41, 9.225, 14.396], [5.272, 6.83, 17.722], [9.218, 3.968, 13.803], [3.096, 7.162, 19.573], [9.374, 6.19, 12.27], [6.728, 9.972, 15.922], [9.37, 2.653, 14.91], [1.17, 0.777, 16.329], [3.351, 2.804, 16.714], [2.877, 6.941, 14.823], [1.226, 7.403, 17.97], [5.581, 0.007, 14.679], [7.829, 4.223, 18.249], [1.2, 2.843, 11.93], [10.454, 1.696, 12.259], [0.345, 6.193, 14.743], [2.226, 4.224, 14.57]]}, "structure_after_r2SCAN": {"cell_angstrom": [10.5, 10.5, 29.0], "elements": "O O Si O O O O Si Si O O Si O O O Si O O Si Si Si O O Si O O O Si O O Si Si O O O O O Si Si O O O Si Si O O Si O O Si O O O O O O O O O Si O Si Si O O O O Si Si O O Si O Hf O Hf O Hf Hf O O Hf Hf O O O O Hf O O O O O O O Hf O Hf O Hf O Hf O O Hf O O Hf O O O Hf O Hf O O O O O Hf O O O Hf O O O O Hf Hf O Hf Hf Hf O O O Hf O O O O O Hf Ge O Ge Y O Ge O O O O O O Ge Y O O O Ge O O Ge O O", "tags": "01110100010100111001001000001100110001001010111011101010000110101111011111221112112122221122211211111212211122222222111112111212122112122221122211111111111111111111111", "positions_angstrom": [[2.293, 9.936, 7.087], [7.75, 0.94, 9.876], [1.664, 5.731, 14.202], [2.737, 6.076, 10.229], [10.026, 10.475, 7.292], [1.794, 5.712, 12.538], [7.614, 9.796, 5.984], [3.198, 8.731, 6.493], [0.568, 2.601, 8.56], [5.936, 2.624, 11.487], [9.346, 1.275, 5.196], [5.174, 1.192, 11.9], [1.461, 1.271, 8.568], [9.196, 4.045, 5.327], [8.796, 2.267, 11.728], [6.958, 5.413, 9.478], [6.004, 0.325, 12.987], [6.15, 9.936, 8.139], [1.002, 10.329, 7.987], [4.613, 2.623, 16.186], [3.392, 6.002, 7.369], [3.493, 7.612, 7.646], [0.096, 6.451, 9.736], [0.441, 7.893, 5.693], [5.853, 1.203, 6.178], [0.282, 7.858, 7.334], [1.754, 5.787, 7.436], [6.083, 5.442, 6.635], [7.704, 3.913, 9.616], [5.213, 0.326, 10.505], [0.398, 6.431, 8.145], [9.341, 2.633, 6.116], [5.769, 5.225, 10.576], [3.621, 3.66, 10.71], [2.081, 8.043, 5.421], [0.166, 2.857, 7.018], [4.703, 9.292, 6.011], [2.838, 4.561, 9.601], [6.062, 10.117, 6.523], [10.09, 9.16, 5.112], [4.525, 4.397, 12.862], [6.029, 2.026, 8.638], [4.017, 7.583, 14.056], [9.2, 10.286, 5.887], [0.902, 9.425, 9.327], [1.478, 3.817, 9.18], [0.49, 9.214, 10.865], [9.614, 5.577, 7.549], [0.381, 0.09, 11.69], [5.123, 4.034, 11.433], [9.786, 2.433, 9.45], [6.267, 6.156, 8.078], [2.308, 9.692, 16.286], [4.55, 5.86, 6.168], [3.714, 1.588, 12.469], [10.116, 6.56, 5.181], [7.469, 5.895, 5.862], [5.995, 3.833, 6.639], [8.076, 2.392, 7.096], [6.271, 0.576, 9.314], [7.65, 1.632, 15.094], [9.087, 5.544, 5.972], [8.352, 2.457, 10.162], [3.85, 4.76, 8.339], [1.613, 8.209, 11.499], [3.866, 7.31, 12.435], [7.978, 6.554, 9.964], [2.519, 6.883, 11.632], [6.465, 2.39, 7.121], [5.378, 4.035, 15.868], [9.55, 8.458, 10.961], [9.34, 6.868, 10.765], [6.045, 7.091, 19.924], [0.74, 0.697, 19.656], [4.286, 0.462, 21.7], [7.778, 1.724, 23.279], [0.672, 9.948, 18.133], [0.834, 6.066, 19.459], [2.781, 3.328, 12.82], [6.024, 2.875, 23.708], [-0.208, 1.526, 14.004], [6.014, 8.373, 18.396], [9.524, 4.309, 22.177], [9.497, 1.874, 19.845], [4.286, 5.712, 21.695], [9.531, 0.433, 23.654], [0.775, 0.467, 21.696], [4.28, 6.971, 23.277], [0.766, 2.009, 18.05], [4.341, 9.534, 18.19], [9.534, 8.124, 23.706], [7.782, 8.44, 21.893], [4.283, 8.438, 21.888], [6.07, 9.796, 20.062], [5.263, 6.863, 14.767], [4.279, 1.724, 23.28], [0.706, 4.559, 18.127], [4.317, 5.885, 19.552], [7.514, 6.978, 17.696], [7.86, 0.565, 19.61], [6.092, 4.538, 20.088], [0.776, 1.724, 23.278], [9.472, 7.001, 19.588], [0.775, 3.191, 21.887], [0.778, 6.975, 23.273], [2.506, 9.849, 19.985], [9.847, 3.036, 16.227], [9.49, 3.192, 18.257], [6.035, 0.434, 23.651], [4.278, 3.186, 21.885], [2.528, 5.682, 23.639], [9.531, 9.561, 22.18], [7.774, 5.717, 21.696], [2.527, 4.305, 22.174], [7.776, 3.19, 21.889], [0.77, 5.715, 21.693], [2.778, 1.815, 19.547], [2.479, 4.646, 20.031], [4.612, 1.495, 15.025], [6.198, 5.846, 16.124], [4.36, 4.141, 18.434], [2.528, 8.122, 23.705], [6.095, 1.861, 19.826], [4.352, 0.516, 19.595], [8.141, 1.557, 17.776], [6.029, 5.682, 23.652], [9.374, 4.509, 19.938], [6.028, 8.124, 23.71], [2.338, 8.773, 18.014], [6.034, 9.557, 22.182], [7.786, 0.466, 21.698], [2.367, 3.361, 18.334], [7.795, 5.848, 19.538], [6.027, 4.309, 22.179], [7.875, 6.072, 15.013], [9.526, 2.876, 23.706], [2.528, 0.432, 23.647], [7.78, 6.972, 23.281], [2.527, 2.873, 23.704], [7.565, 9.694, 18.038], [9.49, 9.827, 20.021], [0.781, 8.441, 21.883], [9.525, 5.683, 23.649], [2.532, 9.557, 22.18], [9.112, 5.637, 13.896], [5.366, 1.982, 17.515], [7.836, 0.385, 16.397], [9.479, 8.439, 17.894], [9.392, 10.095, 16.152], [5.966, 3.27, 18.708], [4.166, 9.185, 14.271], [4.933, 6.725, 17.616], [8.877, 3.926, 13.664], [2.737, 7.099, 19.427], [9.252, 6.162, 12.213], [6.42, 9.914, 15.818], [9.048, 2.611, 14.767], [0.855, 0.676, 16.153], [3.022, 2.709, 16.563], [2.646, 6.927, 14.708], [0.877, 7.345, 17.819], [5.32, -0.035, 14.559], [7.439, 4.183, 18.054], [1.106, 2.822, 11.905], [10.371, 1.673, 12.212], [0.144, 6.082, 14.632], [2.099, 4.202, 14.49]]}, "run_times": ["melt and quench of 2 cells with the learned potential PET-MAD, 64 runs (167 atoms): 2,322 to 6,673 s each on 4 vCPUs (AMD EPYC, Intel Xeon).", "r²SCAN relaxation, 127 runs (167 atoms): 107 to 737 s each on 16 vCPUs (AMD EPYC, Intel Xeon).", "HSE06 single point, 4 runs (167 atoms): 471 to 529 s each on 16 vCPUs (AMD EPYC)."]}